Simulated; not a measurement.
{"formula": "LaYB12", "space_group": "P4/mmm", "property": "optical response and colour of a metal", "method": {"name": "r²SCAN", "program": "dft", "known_error": "In our tests on 21 metals, its reflectance near 633 nm missed the measured one by 4 percentage points in the median, but by 19 to 28 in copper, TiN and AuAl₂, and in an earlier test by 38 in VN."}, "notes": ["The spectrum is that of independent particles, without local fields or spin–orbit coupling. The free electrons' damping isn't calculated, but taken as 0.1 eV. The transitions between bands are smeared by 0.1 eV, and their lifetimes, which would smooth peaks and dips, are left out.", "A reflectance is a flat surface's at normal incidence, and the colour is that of its mirror reflection in daylight. They and ε are means over polarisations. The film is free-standing and has that mean ε, and the sunlight is AM1.5G. The sphere is far smaller than the wavelength, and a value for a range is a mean over photon energy. The dip is the lowest clear local minimum from 390 to 750 nm, and its place is only rough.", "r²SCAN misplaces the f levels of La, so the transitions from or to them are unreliable.", "The lowest plasmon is taken as the first energy at which ε₁ rises through zero with an ε₂ under 2, or under 5 if that zero is sharp. The strongest peak of energy loss can lie far higher."], "values": {"unscreened_plasma_energy_of_free_electrons_eV": 5.79, "least_unscreened_plasma_energy_over_polarisations_eV": 5.62, "polarisation_of_plasmon_and_onset": "none, as they are those of the mean ε", "lowest_plasmon_eV": 1.83, "interband_onset_eV": null, "width_of_clear_window_above_plasmon_eV": 0.18, "reflectance_percent": {"450 nm": 26, "550 nm": 18, "633 nm": 6, "650 nm": 6}, "permittivity_at_633_nm": {"ε1": 1.9, "ε2": 1.2}, "dip_in_reflectance": {"wavelength_nm": 650, "reflectance_percent": 5}, "interband_ε2": {"0.5 eV": 4.1, "0.75 eV": 1.3, "1 eV": 0.68, "1.25 eV": 0.47, "1.5 eV": 0.37, "2 eV": 0.92, "3 eV": 6.1, "5 eV": 9.4}, "colour_CIELAB": {"L*": 48, "a*": -10, "b*": -17, "C*": 20}, "sunlight_absorbed_by_an_opaque_piece_percent": 44, "daylight_through_a_10_nm_film_percent": 74, "width_of_hyperbolic_range_eV": 0.0, "absorption_of_a_small_sphere_in_water_um2_per_um3": {"400 to 700 nm": 9.9, "700 to 1350 nm": 27}, "mean_interband_ε2_from_800_to_2500_nm": 1.0}, "structure": {"cell": {"a": 4.122, "c": 8.24}, "sites": [["La", "1a", 0, 0, 0], ["Y", "1b", 0, 0, 0.5], ["B", "2h", 0.5, 0.5, 0.101], ["B", "2h", 0.5, 0.5, 0.4015], ["B", "8t", 0.1995, 0.5, 0.2527]], "relaxed_in": "r²SCAN", "starting_structure": "a calculated one from the Alexandria database"}, "ground_state": {"method": "r²SCAN", "program": "dft", "energy_above_hull_meV_per_atom": 8, "magnetic_order": "none"}, "notes_on_the_results": {"notes": ["The free electrons' plasma energy is 5.79 eV (5.9 across c and 5.6 along c). With the transitions between bands, the lowest plasmon lies at 1.83 eV, where the mean ε₁ rises through zero and ε₂, with the free electrons' part, is 1.1. By axis, the lowest plasmons are: 1.82 eV across c and 1.86 eV along c.", "Up to 8 eV, the mean ε₂ of the transitions between bands has local peaks of 9.9 at 3.3 eV and 9.9 at 4.8 eV. It is already over 1 at 0.3 eV, the lowest energy that is looked at, so no onset is given. But it falls under 1 higher up. Counting only energies below 5 eV, it stays there longest from 0.83 eV, and that stretch ends at 2.02 eV. It stays under 1 from the plasmon up to 2.02 eV, which is a clear window of 0.18 eV.", "Between 0.5 and 5 eV, a small sphere of it in water absorbs with its most prominent peak at 1.63 eV, where its cross-section for each volume is 148 μm² per μm³ and ε is −3.4 + 1.1i for the polarisation that absorbs most. The sphere's plasmon needs ε₁ near −3.5 and a small ε₂.", "From 7.18 eV to 7.40 eV, ε₁ is negative for one polarisation and positive for another. But to count as hyperbolic it has to be larger in size than ε₂ in both, and no such range is 0.05 eV wide. Within that stretch it comes nearest at 7.28 eV, where ε is 0.35 + 6.2i across c and −0.20 + 6.2i along c."]}, "run_times": {"this_property": ["r²SCAN single point with independent-particle optics (14 atoms, 432 k-points, 95 bands, k·p interpolation between the k-points): 71 s on 4 vCPUs (AMD EPYC)."]}}